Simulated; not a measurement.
{"material": "amorphous SiO₂/largely crystalline HfO₂ with an oxide layer of 75% La and 25% Sm", "family": "dipole layers between amorphous silica and largely crystalline hafnia", "design": {"dopant": "La", "codopant": "Sm", "share": 25}, "added_cations_1e14_per_cm2": {"La": 5.44, "Sm": 1.81}, "method": "Learned potentials made this structure. NEP89 quenched the two films, and PET-MAD relaxed them, and then, with every mass set to 25 u, melted the middle of the stack at 5000 K, held it at 3200 K for 4.5 ps, cooled it to 1400 K in 9 ps and then to 100 K, and relaxed it. r²SCAN in our DFT code at 500 eV (PAW, Γ point, dipole correction) then relaxed it for up to 12 steps, towards 0.12 eV/Å. Atoms tagged 0 stayed where the potentials put them, and those tagged 2 moved as one body. The undoped stacks' and crystalline oxides' values were calculated beforehand in our DFT code, with the same PAW files. A threshold shift is the vacuum step of a blank, which is the same stack with a layer of HfO₂, less this stack's. The learned potential is poor for open 4f shells, so it melted Y in place of Sm, and only the DFT relaxation tells the two apart. There Sm is trivalent, with its 4f electrons held in the core, so their levels are left out of the gap.", "check_against_measurements": "This method missed its check: for six elements, differences between mean shifts were 0.32 V off, where 0.25 was allowed and predicting no change gives 0.44. That supports a large change's direction, and not its size. The other quantities are unchecked. No measured shift was compared for Sm.", "limits": "There is no silicon channel, gate metal or fixed charge, and the layer was put at the interface by hand. The potentials have no explicit long-range electrostatics. PET-MAD's energies favour large dipoles more than r²SCAN's do, so it probably exaggerates differences between layers. The slab's free faces can set its gap. The melt's height is fixed by an assumed volume for each oxide, which the added thickness mostly repeats.", "note": "This is one small glass. Its step scatters from glass to glass by 0.6 to 1.2 V, depending on the layer, so only the mean of many is a prediction. A state's shares are as our DFT code divides it among the atoms, and another division would give other shares.", "caution": "Some of these results are doubtful; see the notes after them.", "zero_of_the_shifts": "The blank only adds HfO₂ to HfO₂, which should shift nothing, yet its vacuum step lies 0.26 ± 0.05 V from that of the stack with no layer, for an unknown cause. So the zero of these shifts is unsure by about that much, and those from the blank were mostly more negative than the measured ones.", "threshold_shift_of_all_cells_V": {"mean": -0.629, "standard_error": 0.072, "cells": 127, "mean_from_the_stack_with_no_layer": -0.373}, "r2SCAN": {"vacuum_step_hafnia_less_silica_eV": -0.474, "slab_gap_eV": 4.241, "highest_filled_state_shares": {"Si": 0.0, "O": 0.95, "Hf": 0.05, "Sm": 0.0, "La": 0.0}, "lowest_empty_state_shares": {"Si": 0.09, "O": 0.56, "Hf": 0.09, "Sm": 0.03, "La": 0.24}, "threshold_shift_V": -1.443, "largest_force_left_eV_per_angstrom": 0.091, "dopants": {"La": {"effective_coordination_number": 5.35, "oxygen_bond_angstrom": 2.425, "share_of_its_oxygens_on_Si": 0.32, "share_of_its_oxygens_on_Hf": 0.75}, "Sm": {"effective_coordination_number": 5.66, "oxygen_bond_angstrom": 2.312, "share_of_its_oxygens_on_Si": 0.17, "share_of_its_oxygens_on_Hf": 0.75}}, "Si_O_Si_bridges": 44, "oxygens_on_one_Si": 8, "O_O_bonds": 0}, "structure_from_the_learned_potentials": {"cell_angstrom": [10.5, 10.5, 29.0], "elements": "Si Si O O Si O Si O O O O O Si O O O Si O O O O Si O O Si O O O O O Si O O O O O O Si O O Si O O O Si O O O O O O Si O Si O O O Si O Si Si O Si Si Si Si Si O Si O Si O O O O Hf O Hf O O Hf O O Hf Hf Hf O Hf Hf O Hf O O O O O O O O Hf Hf O O O Hf Hf O Hf O O O O O Hf O O Hf Hf O O O Hf O O O O O Hf O O O Hf Hf O O O O Hf Hf Hf O O O O O Sm O La La O O Sm O O O La O La O La La O O O", "tags": "11101100101010010100111100111001100011101110011100100000011110100000011022212222111112112111122221212221221222112112221111211121112221221121212111111111111111111111", "positions_angstrom": [[0.102, 8.823, 10.253], [10.07, 4.722, 11.247], [9.701, 7.492, 9.824], [8.092, 8.083, 7.584], [0.24, 2.97, 8.87], [1.428, 1.601, 12.098], [3.524, 4.917, 7.61], [3.116, 3.634, 6.666], [3.245, 0.184, 10.734], [4.098, 6.416, 5.118], [3.881, 2.726, 11.251], [0.769, 2.7, 5.689], [3.062, 1.373, 11.816], [2.774, 8.664, 6.088], [2.64, 6.227, 7.251], [7.72, 1.448, 9.495], [5.498, 5.743, 5.75], [0.236, 4.345, 9.776], [1.29, 6.825, 5.162], [4.812, 10.078, 5.682], [4.122, 8.278, 9.948], [4.697, 3.385, 9.935], [0.228, 8.804, 11.833], [7.323, 9.761, 10.898], [6.309, 0.128, 5.876], [5.06, 5.32, 7.257], [4.058, 6.216, 11.699], [3.855, 9.545, 15.223], [3.631, 4.36, 9.153], [6.863, 2.955, 7.32], [2.055, 2.389, 6.645], [5.171, 2.087, 9.075], [6.652, 3.966, 15.65], [10.346, 6.828, 7.503], [1.585, 2.335, 8.203], [8.13, 5.674, 8.598], [10.018, 3.33, 12.186], [8.453, 0.308, 10.4], [3.568, 1.028, 13.327], [6.619, 6.899, 5.694], [10.412, 1.873, 11.574], [10.409, 1.872, 9.976], [6.347, 6.749, 10.332], [3.594, 10.123, 8.117], [2.75, 7.057, 5.857], [8.481, 5.164, 11.094], [6.139, 4.194, 10.149], [9.616, 9.992, 9.647], [6.418, 1.572, 5.117], [9.166, 7.465, 5.262], [9.109, 0.922, 11.826], [3.431, 10.082, 6.511], [10.021, 4.987, 5.752], [7.791, 7.989, 5.977], [2.642, 0.963, 6.147], [6.151, 4.342, 5.143], [6.517, 0.387, 7.461], [4.949, 7.34, 11.011], [1.569, 8.999, 9.522], [3.122, 9.513, 9.574], [3.516, 0.643, 14.934], [9.66, 3.036, 7.672], [7.239, 5.422, 10.011], [9.029, 7.041, 8.424], [10.364, 6.546, 5.892], [6.956, 3.012, 5.686], [6.589, 1.735, 8.347], [8.534, 3.008, 5.29], [9.867, 3.431, 6.097], [0.508, 5.684, 12.131], [6.782, 9.33, 12.349], [7.341, 9.453, 5.424], [5.97, 7.495, 23.877], [8.362, 9.244, 21.87], [3.162, 0.494, 23.824], [3.432, 2.209, 19.563], [5.641, 2.245, 22.066], [9.779, 0.491, 22.355], [5.969, 0.495, 23.877], [3.112, 9.246, 21.867], [5.908, 6.945, 18.429], [7.745, 8.408, 13.293], [7.245, 7.626, 19.726], [0.505, 3.554, 18.61], [8.211, 5.101, 16.475], [7.113, 9.244, 23.454], [9.751, 7.667, 20.196], [3.095, 5.539, 19.41], [4.528, 7.495, 22.35], [2.497, 6.943, 17.625], [1.366, 0.197, 17.725], [2.615, 3.727, 18.181], [4.74, 1.479, 15.67], [5.641, 5.744, 22.065], [3.112, 2.246, 21.868], [0.72, 0.491, 23.88], [3.112, 5.748, 21.868], [4.171, 6.684, 14.975], [8.41, 3.995, 23.829], [8.621, 5.935, 19.733], [1.865, 5.742, 23.455], [5.969, 3.996, 23.879], [0.39, 9.243, 22.067], [1.219, 9.06, 16.558], [7.115, 5.744, 23.455], [1.865, 2.242, 23.455], [2.595, 4.03, 14.643], [7.114, 2.243, 23.455], [0.72, 3.992, 23.883], [3.16, 3.994, 23.823], [1.658, 9.267, 19.257], [4.2, 7.333, 20.065], [8.362, 2.246, 21.871], [3.561, 9.242, 19.627], [9.385, 0.536, 20.318], [3.162, 7.495, 23.826], [9.777, 7.492, 22.355], [4.529, 3.995, 22.351], [1.09, 5.436, 19.323], [5.013, 8.851, 18.02], [4.172, 3.979, 20.274], [2.708, 7.854, 15.854], [0.39, 5.742, 22.068], [7.115, 0.175, 18.76], [4.407, 0.467, 20.275], [10.196, 4.138, 16.854], [0.389, 2.243, 22.07], [5.441, 0.392, 17.536], [1.484, 1.805, 19.341], [5.161, 2.24, 18.333], [0.721, 7.492, 23.88], [1.866, 9.241, 23.454], [9.778, 3.992, 22.356], [9.221, 6.338, 17.875], [8.411, 7.495, 23.83], [8.411, 0.493, 23.828], [4.58, 5.526, 18.046], [8.496, 9.423, 19.736], [4.529, 0.496, 22.352], [8.691, 0.774, 17.025], [5.64, 9.245, 22.064], [6.308, 0.047, 13.272], [8.362, 5.746, 21.87], [3.367, 0.332, 18.036], [6.9, 0.006, 16.133], [2.7, 5.73, 13.298], [7.053, 5.078, 18.888], [4.366, 4.045, 16.316], [6.03, 8.216, 14.982], [8.041, 2.491, 17.645], [8.93, 5.738, 14.839], [0.48, 7.585, 18.258], [6.81, 6.809, 16.648], [9.026, 1.448, 15.12], [2.114, 1.06, 15.647], [6.947, 1.872, 14.423], [9.472, 3.987, 20.023], [7.261, 2.62, 19.7], [5.456, 8.368, 12.196], [0.57, 2.84, 15.127], [9.889, 7.377, 13.439], [0.086, 1.655, 17.261], [9.607, 9.636, 18.0], [1.522, 7.149, 14.466]]}, "structure_after_r2SCAN": {"cell_angstrom": [10.5, 10.5, 29.0], "elements": "Si Si O O Si O Si O O O O O Si O O O Si O O O O Si O O Si O O O O O Si O O O O O O Si O O Si O O O Si O O O O O O Si O Si O O O Si O Si Si O Si Si Si Si Si O Si O Si O O O O Hf O Hf O O Hf O O Hf Hf Hf O Hf Hf O Hf O O O O O O O O Hf Hf O O O Hf Hf O Hf O O O O O Hf O O Hf Hf O O O Hf O O O O O Hf O O O Hf Hf O O O O Hf Hf Hf O O O O O Sm O La La O O Sm O O O La O La O La La O O O", "tags": "11101100101010010100111100111001100011101110011100100000011110100000011022212222111112112111122221212221221222112112221111211121112221221121212111111111111111111111", "positions_angstrom": [[0.132, 8.822, 10.196], [10.021, 4.725, 11.206], [9.697, 7.496, 9.818], [8.092, 8.083, 7.584], [0.241, 2.987, 8.856], [1.405, 1.622, 11.924], [3.524, 4.917, 7.61], [3.116, 3.634, 6.666], [3.244, 0.177, 10.685], [4.098, 6.416, 5.118], [3.845, 2.764, 11.141], [0.769, 2.7, 5.689], [3.022, 1.43, 11.677], [2.774, 8.664, 6.088], [2.64, 6.227, 7.251], [7.714, 1.445, 9.484], [5.498, 5.743, 5.75], [0.237, 4.361, 9.756], [1.29, 6.825, 5.162], [4.812, 10.078, 5.682], [4.167, 8.292, 9.871], [4.687, 3.41, 9.88], [0.257, 8.828, 11.77], [7.415, 9.659, 10.749], [6.309, 0.128, 5.876], [5.06, 5.32, 7.257], [4.131, 6.234, 11.585], [3.598, 9.971, 15.102], [3.611, 4.39, 9.138], [6.863, 2.955, 7.32], [2.055, 2.389, 6.645], [5.16, 2.109, 9.028], [6.313, 4.31, 15.322], [10.346, 6.828, 7.503], [1.585, 2.335, 8.203], [8.13, 5.674, 8.598], [9.987, 3.324, 12.123], [8.502, 0.274, 10.307], [3.514, 1.242, 13.19], [6.619, 6.899, 5.694], [10.372, 1.862, 11.51], [10.315, 1.892, 9.915], [6.396, 6.788, 10.28], [3.594, 10.123, 8.117], [2.75, 7.057, 5.857], [8.432, 5.133, 11.071], [6.122, 4.204, 10.131], [9.685, 9.995, 9.533], [6.418, 1.572, 5.117], [9.166, 7.465, 5.262], [9.12, 0.863, 11.752], [3.431, 10.082, 6.511], [10.021, 4.987, 5.752], [7.791, 7.989, 5.977], [2.642, 0.963, 6.147], [6.151, 4.342, 5.143], [6.517, 0.387, 7.461], [5.003, 7.384, 10.944], [1.602, 8.938, 9.47], [3.132, 9.497, 9.55], [3.235, 1.045, 14.784], [9.66, 3.036, 7.672], [7.223, 5.428, 9.981], [9.029, 7.041, 8.424], [10.364, 6.546, 5.892], [6.956, 3.012, 5.686], [6.589, 1.735, 8.347], [8.534, 3.008, 5.29], [9.867, 3.431, 6.097], [0.38, 5.74, 12.084], [6.736, 9.516, 12.204], [7.341, 9.453, 5.424], [5.678, 8.054, 23.54], [8.07, 9.803, 21.532], [2.87, 1.054, 23.487], [3.144, 2.738, 19.273], [5.349, 2.804, 21.728], [9.487, 1.05, 22.018], [5.677, 1.054, 23.54], [2.82, 9.805, 21.53], [5.629, 7.412, 18.153], [7.649, 8.775, 13.337], [6.992, 8.204, 19.36], [0.246, 4.05, 18.356], [7.941, 5.287, 16.234], [6.821, 9.803, 23.117], [9.453, 8.216, 19.854], [2.816, 6.079, 19.133], [4.236, 8.054, 22.013], [2.323, 7.567, 17.481], [1.065, 0.699, 17.392], [2.331, 4.238, 17.943], [4.434, 1.93, 15.473], [5.349, 6.303, 21.728], [2.82, 2.805, 21.53], [0.428, 1.051, 23.543], [2.82, 6.307, 21.531], [3.9, 7.175, 14.752], [8.118, 4.555, 23.492], [8.324, 6.47, 19.433], [1.573, 6.301, 23.118], [5.677, 4.555, 23.541], [0.098, 9.802, 21.73], [0.943, 9.55, 16.229], [6.822, 6.303, 23.118], [1.573, 2.802, 23.118], [2.409, 4.367, 14.435], [6.822, 2.803, 23.118], [0.428, 4.552, 23.546], [2.868, 4.554, 23.486], [1.341, 9.806, 18.943], [3.963, 7.87, 19.764], [8.07, 2.805, 21.533], [3.244, 9.748, 19.278], [9.124, 1.089, 19.976], [2.87, 8.054, 23.489], [9.485, 8.052, 22.018], [4.236, 4.555, 22.014], [0.817, 5.96, 19.02], [4.84, 9.343, 17.683], [3.918, 4.507, 19.962], [2.437, 8.307, 15.647], [0.098, 6.302, 21.731], [6.894, 0.865, 18.43], [4.134, 0.974, 19.928], [10.082, 4.669, 16.605], [0.097, 2.802, 21.733], [5.161, 0.893, 17.27], [1.216, 2.281, 19.026], [4.865, 2.767, 18.034], [0.429, 8.052, 23.543], [1.574, 9.8, 23.117], [9.485, 4.551, 22.019], [8.847, 6.709, 17.533], [8.119, 8.054, 23.492], [8.119, 1.052, 23.49], [4.282, 6.021, 17.76], [8.219, 9.992, 19.391], [4.237, 1.055, 22.015], [8.383, 1.435, 16.746], [5.348, 9.805, 21.727], [6.177, 0.371, 12.813], [8.07, 6.306, 21.533], [3.081, 0.787, 17.709], [6.625, 0.572, 15.848], [2.539, 6.087, 13.12], [6.68, 5.598, 18.785], [4.125, 4.446, 16.115], [5.762, 8.65, 14.862], [7.865, 3.292, 17.327], [8.765, 5.642, 14.521], [0.14, 8.062, 17.88], [6.527, 7.121, 16.357], [8.654, 2.067, 14.844], [1.798, 1.5, 15.354], [6.558, 2.276, 14.038], [9.192, 4.542, 19.74], [6.935, 3.212, 19.42], [5.477, 8.451, 12.106], [0.255, 3.412, 14.825], [9.635, 7.475, 13.323], [-0.212, 2.181, 16.952], [9.273, 10.203, 17.62], [1.184, 7.416, 14.427]]}, "notes_on_the_results": {"known_limit": "Where our DFT code holds a lanthanide's 4f shell in the core, it uses pslibrary's PAW files with an added f projector. That projector was set by agreement with VASP, so a repeat in VASP isn't wholly independent. "}, "run_times": ["melt and quench of 2 cells with the learned potential PET-MAD, 64 runs (164 atoms): 2,258 to 6,462 s each on 4 vCPUs (AMD EPYC, Intel Xeon).", "r²SCAN relaxation in our DFT code, 128 runs (164 atoms): 135 to 974 s each on 16 vCPUs (AMD EPYC, Intel Xeon).", "HSE06 single point in our DFT code, 4 runs (164 atoms): 419 to 680 s each on 16 vCPUs (AMD EPYC, Intel Xeon)."]}